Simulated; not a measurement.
{"formula": "MnCoNiSb", "space_group": "F-43m", "property": "Bader charges", "method": {"name": "r²SCAN, with Bader's analysis of the density", "program": "our DFT code", "known_error": "In our tests on over 100 crystals, our DFT code's and VASP's mean charges of an element differed by 0.01 e in the median, and by about 0.3 e at most, in perchlorates, where our DFT code's match a calculation with all the electrons."}, "notes": ["A Bader charge is not an oxidation state: in a salt it's usually smaller, and in an alloy it also counts how the atoms share the space.", "Our own script averages the atoms' charges, and gives any maximum of the density on a bond between two like atoms of a non-metal or metalloid to those atoms.", "Electrons between the atoms, as in an electride, count as an atom's unless the density has a maximum there.", "The values leave out spin–orbit coupling.", "The remaining notes are on the crystal's structure and ground state.", "r²SCAN puts the magnetic metals Cr, Fe and Co too low in energy beside many of their compounds, so one that has been made can seem unstable, most of all where that element is among its competing phases.", "r²SCAN can give a metal moments that are too large, or that the real one lacks, and can choose the wrong order."], "values": {"mean_charges_e": {"Mn": 0.67, "Co": -0.19, "Ni": -0.34, "Sb": -0.13}, "mean_basin_volumes_Å3": {"Mn": 11.2, "Co": 12.7, "Ni": 12.8, "Sb": 18.9}}, "structure": {"cell": {"a": 6.058}, "sites": [["Mn", "4a", 0, 0, 0], ["Co", "4c", 0.25, 0.25, 0.25], ["Ni", "4d", 0.75, 0.75, 0.75], ["Sb", "4b", 0.5, 0.5, 0.5]], "relaxed_in": "r²SCAN", "starting_structure": "a calculated one from the Open Quantum Materials Database"}, "ground_state": {"method": "r²SCAN", "program": "our DFT code", "energy_above_hull_meV_per_atom": 171, "magnetic_order": "ferromagnetic"}, "run_times": {"this_property": ["Our DFT code, r²SCAN single point with Bader charges (4 atoms, 16×16×16 k-mesh, spin-polarised): 1.9 min on 4 vCPUs (Intel Xeon)."]}}